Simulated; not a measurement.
{"formula": "Sr3CaGa2", "space_group": "Immm", "property": "electric field gradients and quadrupole couplings", "method": {"name": "r²SCAN", "program": "dft", "known_error": "These runs use the DFT code's usual PAW data, as the ground state did."}, "notes": ["The gradients are for atoms at rest. Vzz is the tensor's principal value of largest size. A coupling is the size of eQVzz/h, for the isotope's tabulated quadrupole moment Q (Stone, IAEA, INDC(NDS)-0833, 2021). A site's number counts its element's sites in the structure's order.", "The gradients are those of the magnetic state, whose order, uneven filling of the orbitals or slight distortion can give a site a gradient or an asymmetry that the structure's symmetry forbids. Where it makes a site's atoms differ, the largest is given. An NQR line leaves out the hyperfine field of that order, which would split it."], "caution": "Some of these results are doubtful; see the notes after them.", "values": {"sites": {"Sr1": {"Vzz_1e21_V_per_m2": 6.88, "asymmetry": 0.57, "isotope": "87Sr", "quadrupole_coupling_size_MHz": 50.7, "highest_NQR_line_MHz": 8.23}, "Sr2": {"Vzz_1e21_V_per_m2": -0.41, "asymmetry": 0.97, "isotope": "87Sr", "quadrupole_coupling_size_MHz": 3.0, "highest_NQR_line_MHz": 0.46}, "Ca": {"Vzz_1e21_V_per_m2": 3.49, "asymmetry": 0.47, "isotope": "43Ca", "quadrupole_coupling_size_MHz": 3.45, "highest_NQR_line_MHz": 0.722}, "Ga": {"Vzz_1e21_V_per_m2": 4.92, "asymmetry": 0.5, "Vzz_axis": "along c (towards a neighbouring Sr)", "isotope": "69Ga", "quadrupole_coupling_size_MHz": 20.4, "highest_NQR_line_MHz": 10.6}}}, "structure": {"cell": {"a": 5.094, "b": 5.298, "c": 15.977}, "sites": [["Sr", "2a", 0, 0, 0], ["Sr", "4j", 0.5, 0, 0.1884], ["Ca", "2c", 0.5, 0.5, 0], ["Ga", "4j", 0.5, 0, 0.3863]], "relaxed_in": "r²SCAN", "starting_structure": "a calculated one from the Alexandria database"}, "ground_state": {"method": "r²SCAN", "program": "dft", "energy_above_hull_meV_per_atom": 110, "magnetic_order": "ferromagnetic", "kind_of_order_is_decided_in_this_method": false}, "notes_on_the_results": {"notes": ["At Sr1, Sr2 and Ca, a coarser mesh of k-points may change the gradient by up to a quarter, or by 0.04 × 10²¹ V/m² where it is small.", "Where the asymmetry is near 1, Vzz's sign and axis say little.", "The remaining notes are on the crystal's structure and ground state.", "The magnetic order is undecided, since no order with opposed spins was tried. DFT often gives a metal weak moments that the real one lacks, so this one's may not be real."]}, "run_times": {"this_property": ["r²SCAN single point with electric field gradients (6 atoms, 1,920 k-points, spin-polarised): 30 s on 16 vCPUs (Intel Xeon).", "r²SCAN single point with electric field gradients on a coarser k-mesh as a check (6 atoms, 972 k-points, spin-polarised): 3.2 min on 4 vCPUs (Intel Xeon).", "Together these used 21 vCPU-minutes."]}}